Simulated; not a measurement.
{"material": "amorphous SiO₂/largely crystalline HfO₂ with an oxide layer of 75% Pb and 25% Sr", "family": "dipole layers between amorphous silica and largely crystalline hafnia", "design": {"dopant": "Pb", "codopant": "Sr", "share": 25}, "added_cations_1e14_per_cm2": {"Pb": 5.44, "Sr": 1.81}, "method": "Learned potentials made this structure. NEP89 quenched the two films, and PET-MAD relaxed them, and then, with every mass set to 25 u, melted the middle of the stack at 5000 K, held it at 3200 K for 4.5 ps, cooled it to 1400 K in 9 ps and then to 100 K, and relaxed it. r²SCAN at 500 eV (PAW, Γ point, dipole correction) then relaxed it for up to 12 steps, towards 0.12 eV/Å. Atoms tagged 0 stayed where the potentials put them, and those tagged 2 moved as one body. The undoped stacks' and crystalline oxides' values were calculated beforehand in the DFT code, with the same PAW files. A threshold shift is the vacuum step of a blank, which is the same stack with a layer of HfO₂, less this stack's.", "check_against_measurements": "This method missed its check: for six elements, differences between mean shifts were 0.32 V off, where 0.25 was allowed and predicting no change gives 0.44. That supports a large change's direction, and not its size. The other quantities are unchecked. No measured shift was compared for Pb. Measured with Sr alone, in other stacks: the most negative of five caps of unknown dose (Kirsch et al., Applied Physics Letters, 2008), whose shifts were 0.25 to 0.6 V in size (Sivasubramani et al., VLSI Symposium 2007).", "limits": "There is no silicon channel, gate metal or fixed charge, and the layer was put at the interface by hand. The potentials have no explicit long-range electrostatics. PET-MAD's energies favour large dipoles more than r²SCAN's do, so it probably exaggerates differences between layers. The slab's free faces can set its gap. The melt's height is fixed by an assumed volume for each oxide, which the added thickness mostly repeats.", "note": "This is one small glass. Its step scatters from glass to glass by 0.6 to 1.2 V, depending on the layer, so only the mean of many is a prediction. A state's shares are as the DFT code divides it among the atoms, and another division would give other shares.", "zero_of_the_shifts": "The blank only adds HfO₂ to HfO₂, which should shift nothing, yet its vacuum step lies 0.26 ± 0.05 V from that of the stack with no layer, for an unknown cause. So the zero of these shifts is unsure by about that much, and those from the blank were mostly more negative than the measured ones.", "threshold_shift_of_all_cells_V": {"mean": -1.01, "standard_error": 0.082, "cells": 128, "mean_from_the_stack_with_no_layer": -0.745}, "r2SCAN": {"vacuum_step_hafnia_less_silica_eV": 0.615, "slab_gap_eV": 2.247, "highest_filled_state_shares": {"O": 0.76, "Si": 0.0, "Hf": 0.05, "Sr": 0.0, "Pb": 0.19}, "lowest_empty_state_shares": {"O": 0.34, "Si": 0.02, "Hf": 0.01, "Sr": 0.0, "Pb": 0.63}, "threshold_shift_V": -2.292, "largest_force_left_eV_per_angstrom": 0.108, "dopants": {"Pb": {"effective_coordination_number": 3.45, "oxygen_bond_angstrom": 2.361, "share_of_its_oxygens_on_Si": 0.32, "share_of_its_oxygens_on_Hf": 0.73}, "Sr": {"effective_coordination_number": 5.19, "oxygen_bond_angstrom": 2.514, "share_of_its_oxygens_on_Si": 0.7, "share_of_its_oxygens_on_Hf": 0.5}}, "Si_O_Si_bridges": 42, "oxygens_on_one_Si": 12, "O_O_bonds": 0}, "structure_from_the_learned_potentials": {"cell_angstrom": [10.5, 10.5, 29.0], "elements": "O O O O Si O O Si Si Si O O Si O O O O Si Si O O O O O Si Si O Si O O O O O Si Si Si O Si Si Si Si O O O O O O Si O O O O O O O O O O Si Si Si O O Si O O Si O O O Si O O O Hf O O Hf O O O Hf O O Hf O Hf Hf O O O O Hf Hf Hf O O O Hf Hf O O O O O O O Hf Hf Hf Hf O O Hf Hf O O O O Hf O O Hf Hf O Hf O Hf O O O Hf O O O O O O Hf O O O O O Sr O O Pb O O O O Pb Pb Sr O Pb Pb O Pb", "tags": "0100101111100111011011101001101010000000011100100110101000010000011011102121121212222122211211122112222222111111122211111211211212121212222212111111111111111111", "positions_angstrom": [[6.782, 2.084, 7.378], [10.408, 7.787, 10.206], [2.41, 1.189, 8.176], [6.141, 0.869, 5.139], [1.074, 6.989, 11.071], [6.708, 7.78, 6.407], [5.248, 8.026, 11.518], [10.315, 1.889, 10.918], [10.181, 4.862, 9.65], [6.842, 8.094, 12.056], [2.821, 4.889, 14.316], [4.824, 8.987, 5.26], [7.979, 6.825, 6.825], [5.116, 2.534, 11.911], [4.714, 5.998, 9.923], [0.922, 5.446, 10.555], [10.348, 5.186, 8.061], [2.371, 0.52, 9.625], [8.852, 7.353, 9.755], [9.706, 1.882, 7.781], [1.282, 1.31, 10.517], [2.673, 7.323, 10.979], [8.837, 5.719, 10.09], [5.014, 4.557, 7.576], [4.785, 2.091, 10.398], [10.426, 5.354, 6.445], [1.465, 5.712, 5.993], [4.318, 5.598, 14.16], [2.099, 9.457, 9.254], [2.702, 5.34, 8.271], [10.037, 3.35, 10.192], [10.083, 3.88, 5.889], [10.155, 1.878, 12.485], [9.359, 0.531, 8.615], [7.016, 2.098, 5.766], [4.957, 0.007, 5.867], [5.346, 5.989, 5.317], [6.513, 0.741, 8.236], [1.21, 9.049, 7.899], [5.143, 7.518, 5.927], [9.977, 2.309, 6.235], [7.784, 8.136, 10.673], [1.48, 7.658, 15.229], [0.744, 7.145, 12.634], [9.336, 6.486, 5.95], [7.905, 10.429, 8.254], [3.718, 0.844, 10.442], [2.366, 6.455, 7.144], [0.948, 1.643, 5.9], [6.968, 9.444, 12.966], [6.058, 1.383, 9.661], [7.331, 5.355, 7.014], [9.922, 8.801, 14.405], [8.602, 1.874, 5.426], [4.124, 3.432, 9.67], [1.222, 7.476, 7.689], [6.362, 3.542, 5.366], [3.753, 7.246, 6.79], [2.174, 0.802, 6.58], [4.205, 6.829, 11.249], [5.979, 4.816, 6.295], [10.334, 9.829, 8.174], [5.356, 10.391, 7.465], [4.13, 4.898, 8.892], [1.809, 9.721, 6.552], [4.327, 7.052, 14.828], [2.237, 3.969, 15.636], [3.577, 0.885, 5.759], [9.293, 0.861, 10.184], [4.336, 5.74, 12.478], [0.243, 7.434, 14.146], [8.545, 7.534, 8.145], [7.525, 5.659, 22.035], [5.7, 1.906, 20.2], [2.273, 6.778, 22.331], [4.721, 9.715, 15.979], [9.295, 1.754, 20.038], [9.275, 1.527, 22.332], [3.041, 4.529, 16.885], [7.523, 8.185, 21.842], [9.917, 4.425, 18.778], [4.023, 4.195, 23.431], [4.015, 2.938, 21.848], [5.774, 8.151, 23.794], [2.273, 1.53, 22.333], [5.923, 2.678, 17.468], [5.775, 6.777, 22.326], [4.022, 9.444, 23.429], [2.276, 5.344, 23.861], [9.745, 6.229, 14.616], [3.674, 1.419, 18.069], [0.52, 8.185, 21.845], [5.568, 0.648, 17.376], [3.391, 8.245, 16.167], [3.969, 2.73, 19.672], [5.776, 5.343, 23.855], [0.521, 2.936, 21.85], [4.991, 9.741, 18.821], [0.079, 8.923, 16.502], [5.774, 1.527, 22.331], [9.274, 2.9, 23.803], [2.271, 8.152, 23.801], [5.773, 0.091, 23.858], [2.274, 0.093, 23.859], [4.023, 0.412, 22.039], [7.523, 2.935, 21.847], [6.441, 1.25, 15.307], [9.152, 0.984, 18.002], [0.651, 7.883, 19.639], [0.436, 3.015, 19.722], [4.112, 8.315, 19.75], [5.684, 7.126, 20.21], [2.436, 6.831, 20.199], [0.523, 9.44, 23.43], [7.524, 9.44, 23.428], [9.274, 0.09, 23.859], [10.453, 9.54, 18.556], [7.979, 5.097, 16.477], [2.212, 1.601, 20.237], [9.935, 5.487, 17.128], [9.416, 7.084, 20.194], [7.524, 0.41, 22.041], [7.077, 3.286, 15.926], [3.014, 5.522, 18.619], [9.273, 8.148, 23.797], [2.033, 0.356, 18.526], [3.83, 7.347, 17.866], [7.525, 4.193, 23.428], [0.655, 1.765, 18.131], [9.273, 5.342, 23.857], [9.681, 0.118, 16.236], [0.524, 4.192, 23.434], [2.031, 9.615, 16.855], [5.773, 2.903, 23.799], [0.645, 4.309, 15.88], [0.524, 0.409, 22.04], [0.526, 5.657, 22.041], [2.272, 2.902, 23.804], [9.276, 6.776, 22.328], [4.015, 8.187, 21.845], [7.365, 0.154, 18.032], [4.023, 5.661, 22.04], [7.199, 6.736, 12.841], [2.165, 4.043, 19.61], [6.703, 4.395, 12.387], [9.284, 7.459, 16.994], [1.034, 6.633, 18.021], [2.744, 2.876, 12.822], [4.655, 4.541, 19.23], [5.539, 4.626, 14.572], [2.441, 2.498, 14.984], [8.587, 2.537, 16.957], [5.168, 0.151, 13.879], [10.09, 4.09, 13.704], [8.729, 0.525, 14.046], [2.263, 9.317, 19.774], [7.572, 7.058, 15.3], [7.53, 8.316, 19.501], [8.104, 3.294, 14.082], [7.117, 3.626, 19.534]]}, "structure_after_r2SCAN": {"cell_angstrom": [10.5, 10.5, 29.0], "elements": "O O O O Si O O Si Si Si O O Si O O O O Si Si O O O O O Si Si O Si O O O O O Si Si Si O Si Si Si Si O O O O O O Si O O O O O O O O O O Si Si Si O O Si O O Si O O O Si O O O Hf O O Hf O O O Hf O O Hf O Hf Hf O O O O Hf Hf Hf O O O Hf Hf O O O O O O O Hf Hf Hf Hf O O Hf Hf O O O O Hf O O Hf Hf O Hf O Hf O O O Hf O O O O O O Hf O O O O O Sr O O Pb O O O O Pb Pb Sr O Pb Pb O Pb", "tags": "0100101111100111011011101001101010000000011100100110101000010000011011102121121212222122211211122112222222111111122211111211211212121212222212111111111111111111", "positions_angstrom": [[6.782, 2.084, 7.378], [10.363, 7.832, 10.126], [2.41, 1.189, 8.176], [6.141, 0.869, 5.139], [1.022, 7.044, 10.995], [6.708, 7.78, 6.407], [5.146, 8.156, 11.34], [10.326, 1.924, 10.881], [10.148, 4.888, 9.646], [6.719, 8.241, 11.927], [2.594, 4.909, 14.094], [4.824, 8.987, 5.26], [7.979, 6.825, 6.825], [5.17, 2.523, 11.889], [4.705, 6.05, 9.862], [0.884, 5.49, 10.524], [10.348, 5.186, 8.061], [2.382, 0.513, 9.618], [8.812, 7.383, 9.749], [9.706, 1.882, 7.781], [1.263, 1.302, 10.458], [2.601, 7.402, 10.845], [8.801, 5.747, 10.086], [5.014, 4.557, 7.576], [4.788, 2.094, 10.41], [10.426, 5.354, 6.445], [1.465, 5.712, 5.993], [4.065, 5.694, 14.023], [2.114, 9.455, 9.233], [2.702, 5.34, 8.271], [10.027, 3.365, 10.141], [10.083, 3.88, 5.889], [10.292, 1.987, 12.462], [9.359, 0.531, 8.615], [7.016, 2.098, 5.766], [4.957, 0.007, 5.867], [5.346, 5.989, 5.317], [6.513, 0.741, 8.236], [1.21, 9.049, 7.899], [5.143, 7.518, 5.927], [9.977, 2.309, 6.235], [7.722, 8.208, 10.588], [1.25, 7.882, 15.043], [0.642, 7.243, 12.53], [9.336, 6.486, 5.95], [7.905, 10.429, 8.254], [3.718, 0.846, 10.433], [2.366, 6.455, 7.144], [0.948, 1.643, 5.9], [6.819, 9.626, 12.766], [6.043, 1.375, 9.643], [7.331, 5.355, 7.014], [9.732, 9.037, 14.13], [8.602, 1.874, 5.426], [4.137, 3.445, 9.672], [1.222, 7.476, 7.689], [6.362, 3.542, 5.366], [3.753, 7.246, 6.79], [2.174, 0.802, 6.58], [4.127, 6.932, 11.134], [5.979, 4.816, 6.295], [10.334, 9.829, 8.174], [5.356, 10.391, 7.465], [4.13, 4.898, 8.892], [1.809, 9.721, 6.552], [4.019, 7.149, 14.68], [1.947, 4.171, 15.504], [3.577, 0.885, 5.759], [9.282, 0.887, 10.186], [4.192, 5.863, 12.358], [0.03, 7.651, 13.97], [8.545, 7.534, 8.145], [7.249, 5.984, 21.749], [5.439, 2.202, 19.906], [1.998, 7.103, 22.045], [4.484, 9.936, 15.698], [9.019, 2.074, 19.739], [9.0, 1.852, 22.047], [2.782, 4.847, 16.66], [7.247, 8.51, 21.557], [9.655, 4.732, 18.519], [3.748, 4.52, 23.145], [3.739, 3.263, 21.562], [5.498, 8.476, 23.508], [1.997, 1.855, 22.047], [5.676, 2.947, 17.172], [5.5, 7.102, 22.04], [3.747, 9.769, 23.143], [2.0, 5.669, 23.575], [9.515, 6.472, 14.462], [3.426, 1.742, 17.778], [0.245, 8.51, 21.559], [5.312, 0.93, 17.092], [3.135, 8.501, 15.925], [3.714, 3.023, 19.407], [5.501, 5.668, 23.569], [0.246, 3.261, 21.564], [4.697, 10.064, 18.534], [-0.172, 9.175, 16.281], [5.499, 1.852, 22.045], [8.999, 3.225, 23.517], [1.995, 8.477, 23.515], [5.498, 0.416, 23.572], [1.999, 0.418, 23.573], [3.747, 0.738, 21.753], [7.247, 3.26, 21.561], [6.206, 1.467, 15.038], [8.902, 1.25, 17.738], [0.374, 8.21, 19.391], [0.184, 3.31, 19.442], [3.826, 8.657, 19.486], [5.392, 7.446, 19.918], [2.155, 7.149, 19.912], [0.248, 9.765, 23.144], [7.249, 9.765, 23.142], [8.999, 0.415, 23.574], [10.158, 9.838, 18.291], [7.701, 5.361, 16.223], [1.948, 1.913, 19.941], [9.664, 5.807, 16.888], [9.133, 7.399, 19.903], [7.249, 0.735, 21.755], [6.837, 3.538, 15.673], [2.818, 5.824, 18.406], [8.997, 8.474, 23.511], [1.796, 0.681, 18.222], [3.557, 7.655, 17.628], [7.25, 4.518, 23.142], [0.398, 2.067, 17.846], [8.997, 5.668, 23.571], [9.435, 0.363, 15.978], [0.249, 4.517, 23.148], [1.779, 9.89, 16.59], [5.497, 3.228, 23.513], [0.37, 4.573, 15.677], [0.249, 0.734, 21.754], [0.25, 5.982, 21.755], [1.997, 3.227, 23.519], [9.0, 7.101, 22.042], [3.74, 8.512, 21.559], [7.1, 0.449, 17.763], [3.747, 5.986, 21.754], [7.032, 6.895, 12.74], [1.897, 4.36, 19.318], [6.484, 4.57, 12.222], [8.935, 7.763, 16.731], [0.707, 7.014, 17.724], [2.425, 2.708, 12.909], [4.427, 4.83, 18.955], [5.309, 4.752, 14.434], [2.074, 2.627, 15.032], [8.359, 2.8, 16.686], [4.995, 0.337, 13.605], [9.867, 4.395, 13.524], [8.515, 0.771, 13.847], [1.982, 9.646, 19.478], [7.219, 7.326, 15.175], [7.25, 8.595, 19.207], [7.916, 3.486, 13.825], [6.901, 3.901, 19.263]]}, "run_times": ["melt and quench of 2 cells with the learned potential PET-MAD, 64 runs (160 atoms): 2,044 to 4,398 s each on 4 vCPUs (AMD EPYC, Intel Xeon).", "r²SCAN relaxation, 128 runs (160 atoms): 132 to 1,260 s each on 16 vCPUs (AMD EPYC, Intel Xeon).", "HSE06 single point, 4 runs (160 atoms): 402 to 963 s each on 16 vCPUs (AMD EPYC, Intel Xeon)."]}